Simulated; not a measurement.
{"material": "amorphous Zr₀.₆Si₀.₄O₂ on monolayer WSe₂", "family": "amorphous insulators on monolayer channels", "design": {"channel": "WSe2", "host": "Zr", "guest": "Si", "share": 0.4, "nitrogen": 0}, "what": "one periodic stack of amorphous Zr₀.₆Si₀.₄O₂ and monolayer WSe₂, with two interfaces", "formula": "W12Zr25H8O88Se24Si17", "method": "A stack is periodic, with one perfect trigonal prismatic sheet of 12 formula units between the two faces of a film of the insulator. The film was melted and quenched alone by the learned potential PET-MAD, with every mass set to 25 u, and four hydrogens on each face, which extra anions balance (two H₂O in an oxide). Restraints kept it within 21 Å, the anions apart, and each hydrogen on an anion near its face. That potential, with D3's dispersion, laid the sheet on the film and set the stack's height. Then r²SCAN+rVV10 relaxed its atoms for up to about eight steps at Γ, and r²SCAN at one other k-point lined up the sheet and the film's middle by the potentials at their atoms. The insulator's edges are medians over 6 cells of the glass alone, which PET-MAD quenched and r²SCAN relaxed. They are from PBE0 with 1/ε∞ of exact exchange, in one snapshot of PET-MAD's zero-point and 300 K vibrations. The sheet is cut from the 2H crystal, as r²SCAN+rVV10 relaxes that. Its edges are the free sheet's in HSE06, each moved as spin–orbit coupling moves r²SCAN's. The code is our DFT code, but for the crystal, the spin–orbit shifts and the glass's ε∞, which are VASP's.", "check_against_measurements": {"summary": "This method failed its check, against 20 barriers for holes by photoemission on MoS₂ and WS₂ of one or more layers. A change of insulator was 1.31 eV off (root mean square), where 0.5 was allowed and predicting no change gives 1.28. The values were 1.0 eV off, and the worst, one each of TiO₂ and ZnO, 2.5 eV. Three changes of channel on silica were 0.95 eV off, against 0.57. Six conduction edges by internal photoemission were from 0.4 eV too low to 1.4 eV too high. These figures are from before hydrogen was tethered to the anions in the melt. The channel's gap, which the barrier for electrons subtracts, is unchecked, as are the density, the permittivity and the bonds.", "properties": {}}, "caveats": ["The barriers rest on the dipoles of the film's faces, which the potential and the assumed amount of hydrogen set, and the standard errors leave that out. The potential feels no long-range field, and nothing keeps a film unpolarised. So a stack's barriers are for the film's middle, between faces whose own can differ by 2 eV. An insulator that is grown on a sheet may meet it quite differently, and its screening of the sheet's gap isn't included.", "A stack has a gap if r²SCAN gives it over 0.3 eV at its one k-point. The others are averaged in, and the mean is unsound if they are the majority.", "By our own rule, a cell is partly crystallised if its cations' strongest Bragg peak is over half a perfect crystal's. Glassy ones have 0.15 to 0.4 of it, and some lie between.", "The hybrid's gaps of these glasses can miss those of real films by about 2 eV either way. Silica's is 9.9 eV against a measured 8.9 (Afanas'ev and Stesmans, 2000).", "The quick quench leaves defects in some films, such as molecules of water, or silicon with under four anions."], "this_stack": {"electron_barrier_ev": 0.887, "hole_barrier_ev": 4.076, "r2scan_gap_at_one_k_point_ev": 2.227}, "mean_of_all_stacks": {"electron_barrier_ev": 1.179, "hole_barrier_ev": 3.785, "percent_with_a_gap": 100.0}, "partly_crystallised": false, "strongest_bragg_peak_of_the_cations": 0.32, "closest_pair_across_without_hydrogen": {"atoms": "Se–O", "angstrom": 2.93}, "hydrogens_on_no_anion": 0, "oxygens_with_two_or_more_hydrogens": 1, "silicons_with_under_four_anions": 0, "quench_ps": 14.7, "structure_from_learned_potential": {"lattice_angstrom": [[11.424, 0.0, 0.0], [-5.712, 9.894, 0.0], [0.0, 0.0, 24.67]], "sites_fractional": [["W", 0.1613, 0.6666, 0.0722], ["Se", 0.8278, 0.3342, 0.0055], ["Se", 0.8287, 0.3338, 0.1402], ["W", 0.3287, 0.0013, 0.0722], ["Se", 0.9948, 0.6673, 0.0054], ["Se", 0.9958, 0.666, 0.1404], ["W", 0.1613, 0.1665, 0.0727], ["Se", 0.8298, 0.8342, 0.0073], ["Se", 0.8284, 0.8329, 0.1411], ["W", 0.3285, 0.5002, 0.0721], ["Se", 0.9926, 0.1637, 0.0061], ["Se", 0.9956, 0.1676, 0.1405], ["W", 0.496, 0.8343, 0.0724], ["Se", 0.1614, 0.5, 0.0049], ["Se", 0.1608, 0.4986, 0.1386], ["W", 0.4956, 0.3341, 0.0727], ["Se", 0.1608, 0.9995, 0.0053], ["Se", 0.1628, 0.0012, 0.1402], ["W", 0.6618, 0.6667, 0.0733], ["Se", 0.3282, 0.3329, 0.0051], ["Se", 0.3283, 0.3341, 0.1397], ["W", 0.8276, 0.9999, 0.0739], ["Se", 0.4964, 0.6677, 0.0052], ["Se", 0.4939, 0.6666, 0.1398], ["W", 0.6615, 0.1674, 0.0728], ["Se", 0.329, 0.8338, 0.0049], ["Se", 0.3287, 0.8345, 0.1389], ["W", 0.8281, 0.5002, 0.0729], ["Se", 0.4957, 0.1679, 0.0051], ["Se", 0.4945, 0.1675, 0.1397], ["W", 0.9958, 0.8333, 0.0736], ["Se", 0.6621, 0.5011, 0.0056], ["Se", 0.6616, 0.5001, 0.1404], ["W", 0.9937, 0.3323, 0.0722], ["Se", 0.663, 0.0011, 0.0056], ["Se", 0.6605, 0.0003, 0.1406], ["O", 0.1049, 0.2979, 0.9015], ["Si", 0.9718, 0.8172, 0.4928], ["O", 0.1454, 0.812, 0.7328], ["O", 0.3435, 0.7766, 0.5736], ["Zr", 0.6741, 0.1813, 0.8418], ["O", 0.6626, 0.2831, 0.5542], ["Zr", 0.431, 0.2938, 0.7659], ["Zr", 0.8896, 0.3248, 0.7178], ["O", 0.6389, 0.1581, 0.4559], ["O", 0.2507, 0.5056, 0.8302], ["Zr", 0.1224, 0.6546, 0.5688], ["Zr", 0.7894, 0.9764, 0.6395], ["Zr", 0.2276, 0.1657, 0.485], ["Zr", 0.6303, 0.6543, 0.542], ["O", 0.4846, 0.4184, 0.5968], ["O", 0.3524, 0.9982, 0.4605], ["O", 0.636, 0.8171, 0.5041], ["Si", 0.4784, 0.9164, 0.5903], ["Zr", 0.83, 0.5558, 0.8468], ["O", 0.8581, 0.3151, 0.625], ["Zr", 0.5329, 0.7624, 0.3693], ["Zr", 0.0914, 0.9574, 0.7968], ["O", 0.1859, 0.5337, 0.3443], ["O", 0.8349, 0.2702, 0.3878], ["O", 0.8541, 0.2381, 0.885], ["Si", 0.1084, 0.6615, 0.4439], ["O", 0.9725, 0.9555, 0.8563], ["O", 0.1868, 0.7667, 0.3961], ["O", 0.635, 0.3248, 0.3745], ["O", 0.4855, 0.4462, 0.3863], ["O", 0.9738, 0.7354, 0.8007], ["O", 0.7264, 0.8716, 0.9014], ["Zr", 0.4775, 0.3042, 0.3311], ["Si", 0.989, 0.6808, 0.7404], ["Si", 0.3003, 0.6449, 0.3059], ["O", 0.0911, 0.3365, 0.4153], ["O", 0.3925, 0.8025, 0.3281], ["Zr", 0.0496, 0.3856, 0.8452], ["O", 0.4683, 0.2228, 0.6741], ["O", 0.6911, 0.6788, 0.6188], ["O", 0.8994, 0.535, 0.5755], ["Zr", 0.3708, 0.9415, 0.3887], ["O", 0.0643, 0.9723, 0.516], ["O", 0.3181, 0.0827, 0.3469], ["O", 0.8847, 0.6981, 0.7004], ["Si", 0.8186, 0.8278, 0.8657], ["O", 0.6829, 0.3649, 0.88], ["O", 0.2671, 0.2719, 0.3386], ["O", 0.3572, 0.8825, 0.7986], ["O", 0.2376, 0.2631, 0.6454], ["O", 0.7196, 0.821, 0.3494], ["O", 0.3906, 0.9559, 0.6987], ["O", 0.9188, 0.8151, 0.4321], ["O", 0.3209, 0.3737, 0.4637], ["O", 0.4964, 0.0451, 0.8813], ["O", 0.2883, 0.6857, 0.7278], ["Si", 0.3674, 0.4906, 0.8008], ["Zr", 0.2768, 0.4417, 0.3839], ["Si", 0.2145, 0.5672, 0.6813], ["Si", 0.6725, 0.2118, 0.3926], ["O", 0.2147, 0.6539, 0.4869], ["O", 0.6966, 0.0263, 0.8192], ["O", 0.9306, 0.912, 0.6217], ["O", 0.0787, 0.794, 0.5914], ["O", 0.3148, 0.1351, 0.5496], ["O", 0.1022, 0.4096, 0.6976], ["O", 0.9733, 0.5052, 0.8583], ["O", 0.532, 0.1854, 0.2737], ["Si", 0.5445, 0.3832, 0.6495], ["O", 0.4467, 0.2547, 0.4607], ["Zr", 0.9016, 0.9358, 0.3816], ["Si", 0.3879, 0.0158, 0.8344], ["Zr", 0.1185, 0.0656, 0.6003], ["O", 0.727, 0.8519, 0.7072], ["O", 0.9917, 0.1529, 0.6359], ["O", 0.9057, 0.2677, 0.4905], ["Si", 0.9596, 0.3469, 0.4309], ["Si", 0.2976, 0.8293, 0.7388], ["Zr", 0.977, 0.2635, 0.5687], ["O", 0.9648, 0.5307, 0.738], ["O", 0.7988, 0.1082, 0.7011], ["O", 0.2225, 0.0214, 0.6525], ["O", 0.3309, 0.5521, 0.6502], ["O", 0.4126, 0.6233, 0.4254], ["O", 0.983, 0.2575, 0.7766], ["Si", 0.4791, 0.4097, 0.4505], ["O", 0.4179, 0.6005, 0.3154], ["O", 0.842, 0.7355, 0.5323], ["Zr", 0.8089, 0.0006, 0.7659], ["O", 0.8107, 0.0624, 0.559], ["O", 0.0001, 0.0368, 0.7452], ["O", 0.4806, 0.1592, 0.7992], ["O", 0.2454, 0.6435, 0.2457], ["O", 0.5711, 0.0798, 0.3556], ["O", 0.242, 0.9984, 0.8478], ["O", 0.4259, 0.5929, 0.5401], ["Si", 0.3757, 0.0604, 0.6586], ["O", 0.2967, 0.3855, 0.7493], ["O", 0.132, 0.4528, 0.5699], ["O", 0.816, 0.6959, 0.891], ["O", 0.4462, 0.0393, 0.6038], ["O", 0.9949, 0.5052, 0.4329], ["O", 0.5055, 0.8785, 0.4271], ["Zr", 0.1313, 0.234, 0.7146], ["Zr", 0.6656, 0.6576, 0.7408], ["O", 0.7084, 0.5385, 0.787], ["O", 0.7628, 0.8067, 0.8028], ["Zr", 0.4865, 0.1375, 0.5164], ["O", 0.6013, 0.517, 0.4856], ["O", 0.1324, 0.0841, 0.4139], ["Si", 0.7788, 0.3855, 0.5948], ["O", 0.704, 0.4278, 0.6417], ["O", 0.1402, 0.2286, 0.5453], ["O", 0.7549, 0.2884, 0.7738], ["Si", 0.1872, 0.1081, 0.3515], ["O", 0.2444, 0.1418, 0.7569], ["O", 0.538, 0.454, 0.7057], ["O", 0.497, 0.6242, 0.7769], ["O", 0.047, 0.7259, 0.4881], ["O", 0.4244, 0.3979, 0.8305], ["O", 0.0473, 0.014, 0.3207], ["O", 0.5255, 0.4242, 0.269], ["O", 0.1345, 0.6233, 0.6462], ["O", 0.532, 0.9709, 0.5279], ["Zr", 0.3031, 0.4285, 0.5906], ["Zr", 0.4233, 0.7424, 0.4945], ["Zr", 0.8862, 0.7121, 0.6167], ["O", 0.588, 0.9064, 0.6253], ["Zr", 0.7232, 0.0369, 0.4859], ["O", 0.8358, 0.0289, 0.4284], ["H", 0.5094, 0.4995, 0.271], ["H", 0.6041, 0.2328, 0.248], ["H", 0.5573, 0.1337, 0.301], ["H", 0.29, 0.7259, 0.2247], ["H", 0.6838, 0.91, 0.8788], ["H", 0.5943, 0.355, 0.8845], ["H", 0.1973, 0.3179, 0.9012], ["H", 0.864, 0.1634, 0.8976]]}, "structure_after_r2scan": {"lattice_angstrom": [[11.424, 0.0, 0.0], [-5.712, 9.894, 0.0], [0.0, 0.0, 24.67]], "sites_fractional": [["W", 0.1405, 0.6582, 0.0725], ["Se", 0.8074, 0.3268, 0.0051], ["Se", 0.8076, 0.3258, 0.1402], ["W", 0.3074, 0.994, 0.0721], ["Se", 0.9747, 0.66, 0.0051], ["Se", 0.9751, 0.6584, 0.1409], ["W", 0.1402, 0.1587, 0.0726], ["Se", 0.8096, 0.8266, 0.0073], ["Se", 0.8078, 0.8254, 0.1414], ["W", 0.3073, 0.4931, 0.0721], ["Se", 0.9717, 0.1562, 0.0053], ["Se", 0.9748, 0.16, 0.1408], ["W", 0.4751, 0.8263, 0.0723], ["Se", 0.1403, 0.4925, 0.0042], ["Se", 0.1397, 0.4905, 0.1395], ["W", 0.4749, 0.3271, 0.0725], ["Se", 0.1399, 0.9921, 0.0046], ["Se", 0.1423, 0.9941, 0.1408], ["W", 0.6409, 0.6591, 0.0732], ["Se", 0.3074, 0.3256, 0.0049], ["Se", 0.3075, 0.3267, 0.1399], ["W", 0.8071, 0.9925, 0.0739], ["Se", 0.4755, 0.6599, 0.0046], ["Se", 0.4734, 0.659, 0.1403], ["W", 0.6405, 0.1593, 0.0724], ["Se", 0.3077, 0.8263, 0.0047], ["Se", 0.3081, 0.8272, 0.139], ["W", 0.8078, 0.4933, 0.0728], ["Se", 0.4745, 0.1604, 0.0045], ["Se", 0.4741, 0.1604, 0.1397], ["W", 0.9759, 0.8261, 0.0737], ["Se", 0.6416, 0.494, 0.0049], ["Se", 0.6412, 0.4925, 0.1406], ["W", 0.9739, 0.325, 0.0721], ["Se", 0.6422, 0.9932, 0.005], ["Se", 0.6397, 0.9929, 0.1408], ["O", 0.1073, 0.2948, 0.8995], ["Si", 0.9768, 0.8187, 0.4922], ["O", 0.1517, 0.8132, 0.7331], ["O", 0.3492, 0.777, 0.5738], ["Zr", 0.6798, 0.1854, 0.8421], ["O", 0.6667, 0.2857, 0.5544], ["Zr", 0.4388, 0.2999, 0.7679], ["Zr", 0.8937, 0.3259, 0.7178], ["O", 0.6445, 0.1591, 0.4565], ["O", 0.254, 0.5092, 0.8296], ["Zr", 0.128, 0.6556, 0.5686], ["Zr", 0.7954, 0.978, 0.6399], ["Zr", 0.2324, 0.1668, 0.4849], ["Zr", 0.6359, 0.6549, 0.5425], ["O", 0.4908, 0.4199, 0.5973], ["O", 0.3583, 0.9989, 0.461], ["O", 0.6409, 0.8168, 0.5043], ["Si", 0.4836, 0.917, 0.5905], ["Zr", 0.8355, 0.5615, 0.8489], ["O", 0.8627, 0.3158, 0.6245], ["Zr", 0.5394, 0.7642, 0.3696], ["Zr", 0.098, 0.9614, 0.7962], ["O", 0.1918, 0.5362, 0.3457], ["O", 0.8401, 0.2714, 0.388], ["O", 0.859, 0.2413, 0.8845], ["Si", 0.1142, 0.6632, 0.4439], ["O", 0.9762, 0.9637, 0.8531], ["O", 0.1933, 0.7689, 0.3964], ["O", 0.6387, 0.325, 0.3756], ["O", 0.4901, 0.447, 0.3869], ["O", 0.9788, 0.7382, 0.8006], ["O", 0.7332, 0.8805, 0.9008], ["Zr", 0.4842, 0.3075, 0.3308], ["Si", 0.9946, 0.6824, 0.741], ["Si", 0.3051, 0.6472, 0.3066], ["O", 0.0966, 0.3372, 0.4156], ["O", 0.3983, 0.8042, 0.3296], ["Zr", 0.0535, 0.3877, 0.8453], ["O", 0.4742, 0.2236, 0.6737], ["O", 0.6978, 0.6793, 0.6192], ["O", 0.9042, 0.5367, 0.5758], ["Zr", 0.3774, 0.9445, 0.3885], ["O", 0.0692, 0.9734, 0.5156], ["O", 0.3237, 0.0845, 0.3475], ["O", 0.8921, 0.7008, 0.7004], ["Si", 0.8241, 0.8349, 0.8655], ["O", 0.6883, 0.3683, 0.8794], ["O", 0.2729, 0.2739, 0.3385], ["O", 0.3646, 0.8845, 0.7985], ["O", 0.243, 0.2643, 0.6452], ["O", 0.7253, 0.8212, 0.3495], ["O", 0.3967, 0.9572, 0.6987], ["O", 0.9248, 0.8168, 0.4313], ["O", 0.3264, 0.3757, 0.4645], ["O", 0.5039, 0.0488, 0.8804], ["O", 0.2945, 0.6871, 0.7273], ["Si", 0.3718, 0.4947, 0.8011], ["Zr", 0.2826, 0.4434, 0.3839], ["Si", 0.2199, 0.568, 0.681], ["Si", 0.6773, 0.2125, 0.393], ["O", 0.2199, 0.6552, 0.4872], ["O", 0.7015, 0.0308, 0.8173], ["O", 0.9371, 0.9137, 0.6213], ["O", 0.0855, 0.7958, 0.5913], ["O", 0.3183, 0.1346, 0.55], ["O", 0.1082, 0.4114, 0.6979], ["O", 0.9765, 0.5077, 0.8571], ["O", 0.5375, 0.1891, 0.2732], ["Si", 0.55, 0.3841, 0.6502], ["O", 0.4504, 0.2552, 0.4617], ["Zr", 0.9072, 0.937, 0.3804], ["Si", 0.3935, 0.0175, 0.8341], ["Zr", 0.1251, 0.0671, 0.6004], ["O", 0.736, 0.8549, 0.7071], ["O", 0.9972, 0.1545, 0.6349], ["O", 0.9106, 0.2693, 0.4906], ["Si", 0.9651, 0.348, 0.4311], ["Si", 0.304, 0.8306, 0.739], ["Zr", 0.9814, 0.2635, 0.5685], ["O", 0.9706, 0.5323, 0.7378], ["O", 0.8049, 0.1096, 0.7006], ["O", 0.2274, 0.0224, 0.6533], ["O", 0.3361, 0.5532, 0.6493], ["O", 0.4177, 0.6248, 0.4259], ["O", 0.9879, 0.2583, 0.7761], ["Si", 0.4841, 0.4106, 0.4511], ["O", 0.4222, 0.6018, 0.3167], ["O", 0.8481, 0.7375, 0.5323], ["Zr", 0.8171, 0.0047, 0.7666], ["O", 0.8154, 0.0632, 0.5586], ["O", 0.0071, 0.0392, 0.7432], ["O", 0.4846, 0.1604, 0.7984], ["O", 0.2502, 0.6453, 0.2467], ["O", 0.5769, 0.0796, 0.3567], ["O", 0.2469, 0.9985, 0.8471], ["O", 0.4321, 0.594, 0.5403], ["Si", 0.3809, 0.0616, 0.6589], ["O", 0.3035, 0.39, 0.7494], ["O", 0.1373, 0.4528, 0.5698], ["O", 0.8251, 0.7054, 0.8912], ["O", 0.4501, 0.0395, 0.6036], ["O", 0.0005, 0.5064, 0.4335], ["O", 0.5132, 0.8802, 0.428], ["Zr", 0.1384, 0.2371, 0.7152], ["Zr", 0.6713, 0.6607, 0.7414], ["O", 0.7145, 0.5434, 0.7879], ["O", 0.7658, 0.81, 0.8029], ["Zr", 0.4914, 0.1375, 0.5169], ["O", 0.6073, 0.5181, 0.4857], ["O", 0.1387, 0.0862, 0.4139], ["Si", 0.7839, 0.3872, 0.595], ["O", 0.7096, 0.4283, 0.6425], ["O", 0.1458, 0.2298, 0.545], ["O", 0.7582, 0.2896, 0.7725], ["Si", 0.1935, 0.1104, 0.3514], ["O", 0.2511, 0.1477, 0.7579], ["O", 0.5442, 0.4553, 0.7062], ["O", 0.502, 0.6272, 0.7766], ["O", 0.0515, 0.7268, 0.488], ["O", 0.4288, 0.4025, 0.8314], ["O", 0.0536, 0.0166, 0.3205], ["O", 0.5309, 0.4303, 0.2706], ["O", 0.1396, 0.6239, 0.6458], ["O", 0.5378, 0.9719, 0.5283], ["Zr", 0.308, 0.4287, 0.5901], ["Zr", 0.4286, 0.7425, 0.4944], ["Zr", 0.8933, 0.7148, 0.6169], ["O", 0.5935, 0.9077, 0.6256], ["Zr", 0.7284, 0.0366, 0.4855], ["O", 0.8426, 0.0296, 0.4285], ["H", 0.5134, 0.5049, 0.2694], ["H", 0.5889, 0.2215, 0.2401], ["H", 0.5668, 0.1357, 0.2958], ["H", 0.2917, 0.7263, 0.2248], ["H", 0.6882, 0.9167, 0.8786], ["H", 0.6026, 0.3582, 0.8905], ["H", 0.2006, 0.3184, 0.9024], ["H", 0.873, 0.1724, 0.901]]}, "definitions": "The barrier for holes is the channel's valence edge less the insulator's, and that for electrons is the insulator's conduction edge less the channel's. By our own rule, the glass's valence edge passes over one filled level for every 20 anions, which in oxides usually puts it 0.2 to 0.7 eV under the highest, and with nitrogen can put it further. Its conduction edge passes over up to as many empty levels that are spread over fewer than ten atoms.", "run_times": ["r²SCAN and HSE06 on the channel in our DFT code, 2 runs (3 to 12 atoms): 24 to 45 s each on 16 vCPUs (AMD EPYC, Intel Xeon).", "melt, quench and vibrations of the glass with PET-MAD, 6 runs (105 atoms): 1,181 to 1,304 s each on 4 vCPUs (Intel Xeon).", "r²SCAN relaxation of the glass in our DFT code, 6 runs (105 atoms): 92 to 478 s each on 16 vCPUs (AMD EPYC, Intel Xeon).", "levels of the glass in our DFT code, once with HSE06 and twice with dielectric-dependent PBE0, 6 runs (105 atoms): 206 to 408 s each on 16 vCPUs (AMD EPYC, Intel Xeon).", "melt and quench of the film with PET-MAD, 16 runs (138 atoms): 1,453 to 2,209 s each on 4 vCPUs (AMD EPYC, Intel Xeon).", "relaxation of the sheet on the film with PET-MAD and D3, 16 runs (174 atoms): 451 to 683 s each on 4 vCPUs (AMD EPYC).", "r²SCAN+rVV10 relaxation of the stack in our DFT code, 16 runs (174 atoms): 61 to 238 s each on 16 vCPUs (AMD EPYC, Intel Xeon)."]}